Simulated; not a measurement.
{"formula": "RbGePo3", "space_group": "P-1", "property": "orbital make-up of the electronic states", "method": {"name": "r²SCAN+rVV10, with Löwdin's projections of the states", "program": "our DFT code", "known_error": "In our tests on 61 crystals, our DFT code and VASP agreed within 0.05 eV on a centre and 1 point on a share nine times in ten, but another choice of orbitals often changes a share by 10 to 60% of itself, and typically moves a centre by 0.1 eV, or by 0.3 for an early metal's d and 0.7 for a metal's p."}, "notes": ["Our DFT code projects the states on free atoms' orbitals, made orthogonal by Löwdin's method, and our own script averages over energy, so counts and shares are approximate.", "A shell's centre is the mean energy of the middle 80% of its filled states, over all its element's atoms, and its marks are the means around their 10% and 90% points. Its count includes its share of the bonds, so a formally empty shell has one too.", "Energies are from the valence-band top, and states are counted down to −17 eV. A shell may have gaps between its marks, so its centre is a mean and needn't be a level. Weight in a distant band can pull a mark far out, and the centre too.", "The shares of the highest filled and the lowest empty state are means over any states that are degenerate with them. Those within 0.3 eV can differ, since a flatter band nearby can outweigh that state.", "The rest of the states lies in shells that aren't named, such as most elements' outer s, or in no orbital, as between the atoms. Most metals' empty p shells aren't projected on, so their neighbours' counts and shares take in part of that weight.", "These states are calculated without spin–orbit coupling, which would split Po 6p and Rb 4p, and could mix or swap the make-up of the band edges.", "The remaining notes are on the crystal's structure and ground state.", "Nearly all the compounds of Po from which the hull is built are copies of like elements' compounds, so a missing competing phase is likelier than usual.", "The ground state's two gaps alone don't show whether spin–orbit coupling has inverted the bands.", "Without spin–orbit coupling, the gap in r²SCAN+rVV10 of a compound of Pb, Bi or Po can be far wider than the real one, as it is in PbTe and Bi₂Te₃."], "values": {"filled_shells": {"Rb 4p": {"electrons_per_atom": 6.0, "centre_eV": -11.62, "lower_mark_eV": -11.7, "upper_mark_eV": -11.5}, "Ge 4s": {"electrons_per_atom": 1.5, "centre_eV": -8.65, "lower_mark_eV": -13.4, "upper_mark_eV": -5.7}, "Ge 4p": {"electrons_per_atom": 2.5, "centre_eV": -3.89, "lower_mark_eV": -11.6, "upper_mark_eV": -1.5}, "Po 6p": {"electrons_per_atom": 4.3, "centre_eV": -2.17, "lower_mark_eV": -5.0, "upper_mark_eV": -0.6}}, "shares_within_0.3_eV_of_the_valence_band_top_percent": {"Po 6p": 92, "Ge 4p": 3, "Ge 4s": 1, "the rest": 4}, "shares_within_0.3_eV_of_the_conduction_band_bottom_percent": {"Po 6p": 65, "Ge 4s": 17, "Ge 4p": 9, "the rest": 9}, "shares_of_the_highest_filled_state_percent": {"Po 6p": 92, "Ge 4p": 4, "the rest": 3}, "shares_of_the_lowest_empty_state_percent": {"Po 6p": 65, "Ge 4s": 14, "Ge 4p": 7, "the rest": 14}}, "structure": {"cell": {"a": 7.531, "b": 7.831, "c": 8.232, "alpha": 106.29, "beta": 115.24, "gamma": 102.29}, "sites": [["Rb", "2i", 0.2217, 0.22, 0.3054], ["Ge", "2i", 0.144, 0.4374, 0.8772], ["Po", "2i", 0.2299, 0.6333, 0.6776], ["Po", "2i", 0.2789, 0.7184, 0.2395], ["Po", "2i", 0.2902, 0.1549, 0.8593]], "relaxed_in": "r²SCAN+rVV10", "starting_structure": "a guess, made by putting other elements into another crystal's structure, with its cell estimated from like compounds, by learned potentials and a fit to DFT's volumes"}, "ground_state": {"method": "r²SCAN+rVV10", "program": "our DFT code", "energy_above_hull_meV_per_atom": 48, "magnetic_order": "none"}, "notes_on_the_results": {"notes": ["The highest energy at which Rb 4p holds most of the states is −11.53 eV, and the next band begins 2.95 eV above that."]}, "run_times": {"this_property": ["Our DFT code, r²SCAN+rVV10 single point with density of states (10 atoms, 5×5×5 k-mesh, 576-point k-mesh for the density of states): 2.2 min on 16 vCPUs (Intel Xeon)."]}}